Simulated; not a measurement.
{"formula": "LaTaO4", "space_group": "P2_1/c", "property": "Bader charges", "method": {"name": "r²SCAN, with Bader's analysis of the density", "program": "our DFT code", "known_error": "In our tests on over 100 crystals, our DFT code's and VASP's mean charges of an element differed by 0.01 e in the median, and by about 0.3 e at most, in perchlorates, where our DFT code's match a calculation with all the electrons."}, "notes": ["A Bader charge is not an oxidation state: in a salt it's usually smaller, and in an alloy it also counts how the atoms share the space.", "Our own script averages the atoms' charges, and gives any maximum of the density on a bond between two like atoms of a non-metal or metalloid to those atoms.", "The values leave out spin–orbit coupling.", "The remaining notes are on the crystal's structure and ground state.", "In a wide-gap oxide of Ti, V, Nb, Ta, Mo or W, the gap in r²SCAN is typically 0 to 15% below the measured edge of absorption, by our tests."], "structure": {"cell": {"a": 7.67, "b": 5.576, "c": 7.82, "beta": 101.42}, "sites": [["La", "4e", 0.1553, 0.2274, 0.4028], ["Ta", "4e", 0.3329, 0.7346, 0.1978], ["O", "4e", 0.1183, 0.5172, 0.1687], ["O", "4e", 0.165, -0.0099, 0.1368], ["O", "4e", 0.332, 0.6663, 0.948], ["O", "4e", 0.4473, 0.0833, 0.7894]], "relaxed_in": "r²SCAN", "starting_structure": "a measured one from the Crystallography Open Database"}, "values": {"mean_charges_e": {"La": 2.22, "Ta": 3.03, "O": -1.31}, "mean_basin_volumes_Å3": {"La": 18.2, "Ta": 9.1, "O": 13.7}}, "ground_state": {"method": "r²SCAN", "program": "our DFT code", "energy_above_hull_meV_per_atom": 0, "magnetic_order": "none"}, "run_times": {"this_property": ["Our DFT code, r²SCAN single point with Bader charges (24 atoms, 120 k-points): 18 s on 16 vCPUs (Intel Xeon)."]}}